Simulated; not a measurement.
{"formula": "SrAg2GaAl", "space_group": "P4/nmm", "property": "relaxed structure and formation energy", "method": {"name": "r²SCAN", "program": "dft", "known_error": "On alloys and other crystals with few anions or none in our tests, it missed measured formation enthalpies by 0.05 eV per atom and volumes by 1.5% on average. Its competing phases and elements may have used any of our builds. Put on one zero, their energies agreed within 0.13 meV per atom in nine of ten, but about one magnetic run in fifty ended in another state."}, "notes": ["A learned potential took the relaxation's first steps, and DFT finished it. No distortion of lower symmetry was looked for, except any that an order of spins or orbitals brings, so the crystal may be unstable against one.", "The hull is built from a list of measured and predicted phases of these elements, in the same method. Most of those were relaxed by a learned potential and then loosely by DFT, which in a few left the potential's cell as it was.", "In our tests the cohesive energies of 22 transition metals missed by 0.4 eV per atom on average, and a compound carries its elements' errors in proportion.", "The states at the Fermi level are averaged over about 0.1 eV.", "A label such as Ag1 counts that element's sites, in the structure's order.", "The formation energy is relative to fcc Sr (ferromagnetic in r²SCAN, unlike the real metal; the moments lower that metal by about 8 meV per Sr atom), fcc Ag, α-Ga and fcc Al.", "Our list of phases has no other structure of this formula, so none was compared."], "values": {"formation_energy_eV_per_atom": -0.268, "energy_above_hull_meV_per_atom": 84, "cohesive_energy_eV_per_atom": 3.06, "band_gap_eV": 0.0, "states_at_fermi_level_per_eV_per_atom": 0.49, "unenhanced_sommerfeld_coefficient_mJ_per_K2_per_mol_of_atoms": 1.16, "density_g_per_cm3": 6.03, "volume_Å3_per_atom": 22.02, "magnetic_order": "none", "dimensions_of_bonding": 3, "is_polar": false, "nearest_neighbours_Å": {"Ag–Al": 2.62, "Ag–Ga": 2.68, "Sr–Ag": 3.42}, "neighbours": {"Sr": "8 Ag (4 at 3.42 and 4 at 3.55 Å), 4 Ga at 3.48 Å and 4 Al at 3.50 Å", "Ag1": "4 Al at 2.62 Å, 4 Ag at 3.20 Å and 4 Sr at 3.55 Å [distorted cuboctahedron]", "Ag2": "1 Al at 2.62 Å, 4 Ga at 2.68 Å and 4 Sr at 3.42 Å", "Ga": "4 Ag at 2.68 Å, 4 Ga at 3.20 Å and 4 Sr at 3.48 Å [distorted cuboctahedron]", "Al": "5 Ag at 2.62 Å and 4 Sr at 3.50 Å"}, "lowest_mixture_of_other_formulas": [{"formula": "Sr2Ag6Al3", "space_group": "R-3c", "share_of_atoms": 0.44, "formation_energy_eV_per_atom": -0.286, "structure_is_by_analogy": true}, {"formula": "SrGa2", "space_group": "P6/mmm", "share_of_atoms": 0.3, "formation_energy_eV_per_atom": -0.602, "structure_is_from": "the Materials Project"}, {"formula": "SrAg8Al4", "space_group": "I4/mmm", "share_of_atoms": 0.26, "formation_energy_eV_per_atom": -0.176, "structure_is_from": "OQMD"}], "energy_above_that_mixture_meV_per_atom": 84}, "structure": {"origin_choice": 2, "cell": {"a": 4.522, "c": 10.77}, "sites": [["Sr", "2c", 0.25, 0.25, 0.2544], ["Ag", "2a", 0.75, 0.25, 0], ["Ag", "2c", 0.25, 0.25, 0.634], ["Ga", "2b", 0.75, 0.25, 0.5], ["Al", "2c", 0.25, 0.25, 0.8776]], "relaxed_in": "r²SCAN", "before_relaxation": {"source": "a calculated one from the Open Quantum Materials Database", "space_group": "P4/nmm", "origin_choice": 2, "cell": {"a": 4.597, "c": 10.679}, "sites": [["Sr", "2c", 0.25, 0.25, 0.2523], ["Ag", "2a", 0.75, 0.25, 0], ["Ag", "2c", 0.25, 0.25, 0.6349], ["Ga", "2b", 0.75, 0.25, 0.5], ["Al", "2c", 0.25, 0.25, 0.8781]]}}, "notes_on_the_results": {"notes": ["No lower state came from starting with parallel spins."]}, "run_times": {"relaxation_and_ground_state": ["The learned potential PET-MAD, first guess at the structure, which DFT may not use (10 atoms): 12 s on 4 vCPUs (AMD EPYC).", "r²SCAN single point, 5 runs (10 atoms): from 4 s (144 k-points, light settings) to 26 s (144 k-points, spin-polarised, light settings) on 4 vCPUs, summing to 65 s.", "r²SCAN relaxation, 2 runs (10 atoms): 15 s (192 k-points, 6 steps) and 18 s (384 k-points, 4 steps) on 16 vCPUs (Intel Xeon).", "r²SCAN single point with band energies (10 atoms, 196 k-points, bands at 121 k-points): 11 s on 16 vCPUs (Intel Xeon).", "Together these used 17 vCPU-minutes."]}}